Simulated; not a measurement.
{"formula": "Eu2As2O7", "space_group": "P1", "property": "magnetic ground state among collinear orders", "method": {"name": "r²SCAN", "program": "dft", "known_error": "On compounds whose moments are Eu's in our tests, it told rightly whether a magnet has a net moment or is an antiferromagnet in 40 of 65, gave a net moment to 25 of the 51 antiferromagnets, and gave moments to all 6 that have no magnetic order. Its competing phases and elements may have used any of our builds. Put on one zero, their energies agreed within 0.13 meV per atom in nine of ten, but about one magnetic run in fifty ended in another state."}, "notes": ["The moments are spins alone, and a site's is that within a sphere whose radius is about 0.4 of its atom's shortest bond.", "A label such as Eu1 counts that element's sites, in the structure's order.", "The polarisation is averaged over about 0.1 eV.", "r²SCAN can make the volume of a compound of divalent Eu 5% too small. It also binds trivalent Eu too weakly, by about 0.6 eV for each Eu atom beyond its usual error, in our test against measurement.", "r²SCAN can choose the wrong magnetic order in a metal."], "caution": "Some of these results are doubtful; see the notes after them.", "values": {"magnetic_order": "ferromagnetic", "kind_of_order_is_decided_in_this_method": false, "net_moment_μB_per_formula_unit": 13.0, "magnetisation_T": 0.98, "site_moments_μB": {"Eu1": 6.3, "Eu2": 6.28, "Eu3": 6.39, "Eu4": 6.38}, "spin_polarisation_at_fermi_level_percent": 100, "whole_band_gap_of_the_insulating_spin_eV": 3.89, "list_of_orders": [{"order": "parallel spins", "energy_meV_per_magnetic_atom": 0}, {"order": "spins opposed in none of the Eu2–Eu3 pairs at 3.66 Å, none of the Eu1–Eu2 pairs at 3.92 Å, none of the Eu2–Eu3 pairs at 3.92 Å and all of the Eu1–Eu4 pairs at 3.95 Å", "energy_meV_per_magnetic_atom": 0.9}, {"order": "spins opposed in none of the Eu2–Eu3 pairs at 3.66 Å, all of the Eu1–Eu2 pairs at 3.92 Å, all of the Eu2–Eu3 pairs at 3.92 Å and none of the Eu1–Eu4 pairs at 3.95 Å", "energy_meV_per_magnetic_atom": 1.2}, {"order": "spins opposed in all of the Eu2–Eu3 pairs at 3.66 Å, none of the Eu1–Eu2 pairs at 3.92 Å, none of the Eu2–Eu3 pairs at 3.92 Å and none of the Eu1–Eu4 pairs at 3.95 Å", "energy_meV_per_magnetic_atom": 1.4}]}, "structure": {"cell": {"a": 6.92, "b": 6.964, "c": 7.101, "alpha": 91.6, "beta": 93.43, "gamma": 115.02}, "sites": [["Eu", "1a", 0, 0, 0], ["Eu", "1a", 0.0067, 0.5379, 0.299], ["Eu", "1a", 0.4899, 0.1006, 0.3719], ["Eu", "1a", 0.5095, 0.6239, 0.6523], ["As", "1a", 0.0149, 0.4784, 0.8132], ["As", "1a", 0.0225, 0.0628, 0.503], ["As", "1a", 0.4658, 0.5602, 0.184], ["As", "1a", 0.5747, 0.1543, 0.8687], ["O", "1a", 0.0391, 0.6695, 0.9864], ["O", "1a", 0.0671, 0.9191, 0.3231], ["O", "1a", 0.1267, 0.6122, 0.6203], ["O", "1a", 0.213, 0.3692, 0.1619], ["O", "1a", 0.2743, 0.2391, 0.5757], ["O", "1a", 0.3727, 0.1455, 0.9895], ["O", "1a", 0.4304, 0.7389, 0.3332], ["O", "1a", 0.5129, 0.971, 0.6908], ["O", "1a", 0.5794, 0.6747, 0.9914], ["O", "1a", 0.6297, 0.4833, 0.3217], ["O", "1a", 0.7018, 0.3894, 0.7501], ["O", "1a", 0.7533, 0.1597, 0.044], ["O", "1a", 0.8697, 0.1812, 0.4198], ["O", "1a", 0.8937, 0.8991, 0.6697]], "relaxed_in": "r²SCAN", "starting_structure": "a guess, made by putting other elements into another crystal's structure, and relaxing or resizing it with learned potentials"}, "ground_state": {"method": "r²SCAN", "program": "dft", "energy_above_hull_meV_per_atom": 0}, "notes_on_the_results": {"notes": ["By their coarse meshes of k-points, the list's energies can be several meV off.", "Learned potentials relaxed some other structures of this formula and put them higher, and DFT didn't calculate them, so one may still be lower.", "Its Eu has a moment of about 6 μB, which marks it as trivalent, or nearly so. The real trivalent ion has no moment in its ground state, since its orbital moment, which is left out here, cancels its spin. r²SCAN also puts its one empty majority-spin 4f level at or just above the Fermi level, which closes any real gap or makes it far too narrow.", "The magnetic order is undecided, since the lowest states are too close to rank with confidence. One of them has opposed spins and no net moment, and the values are for another.", "This is the lowest state found from 33 collinear starts. The list's distances and energies, per Eu, are from rougher runs with fewer k-points, on the structure relaxed from parallel spins. With the full k-points, and relaxed only where that promised a gain, the best other state lies 0.9 meV per Eu higher. The list leaves out further states, from +1.3 up.", "The ground state's Fermi level lies less than 0.1 eV above a gap of about 0.4 eV, with 2 electrons between them for every 22 atoms, and less than 0.1 eV below a gap of about 2.2 eV, with 2 holes between them for every 22 atoms. It is a half-metal, with its gap in the minority spin. r²SCAN puts europium's filled 4f states too high, which often closes a gap, and then makes its magnetic order and spin polarisation unreliable. In that functional the crystal's electrons nearly fill whole bands, so the real one may well be a semiconductor."]}}